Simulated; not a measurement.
{"formula": "Sr3Zn2Sn7", "space_group": "Cmmm", "property": "relaxed structure and formation energy", "method": {"name": "r²SCAN", "program": "dft", "known_error": "On alloys and other crystals with few anions or none in our tests, it missed measured formation enthalpies by 0.05 eV per atom and volumes by 1.5% on average. Its competing phases and elements may have used any of our builds. Put on one zero, their energies agreed within 0.13 meV per atom in nine of ten, but about one magnetic run in fifty ended in another state."}, "notes": ["A learned potential took the relaxation's first steps, and DFT finished it. No distortion of lower symmetry was looked for, except any that an order of spins or orbitals brings, so the crystal may be unstable against one.", "The values with spin–orbit coupling rest on a further run, with no atom moved. All the others leave it out.", "The hull is built from a list of measured and predicted phases of these elements, in the same method. Most of those were relaxed by a learned potential and then loosely by DFT, which in a few left the potential's cell as it was.", "The states at the Fermi level are averaged over about 0.1 eV.", "A label such as Sr1 counts that element's sites, in the structure's order.", "The formation energy is relative to fcc Sr (ferromagnetic in r²SCAN, unlike the real metal; the moments lower that metal by about 8 meV per Sr atom), hcp Zn and grey Sn.", "Our list of phases has no other structure of this formula, so none was compared.", "r²SCAN puts grey tin, the reference for Sn, about 0.1 eV per atom too far below white tin, the metal (against the real difference in Mehl et al., arXiv:2010.07168). So a metal's formation energy can be about 0.1 eV too high for each Sn atom, as our fit to measured intermetallics also finds, with a wide scatter. That changes its energy above the hull only where elemental Sn is a competing phase."], "structure": {"cell": {"a": 4.711, "b": 29.129, "c": 4.891}, "sites": [["Sr", "2a", 0, 0, 0], ["Sr", "4j", 0, 0.3178, 0.5], ["Zn", "4i", 0, 0.133, 0], ["Sn", "2c", 0.5, 0, 0.5], ["Sn", "4i", 0, 0.2228, 0], ["Sn", "4i", 0, 0.4147, 0], ["Sn", "4j", 0, 0.0855, 0.5]], "relaxed_in": "r²SCAN", "before_relaxation": {"source": "a calculated one from the Alexandria database", "space_group": "Cmmm", "cell": {"a": 4.8, "b": 29.518, "c": 4.822}, "sites": [["Sr", "2a", 0, 0, 0], ["Sr", "4j", 0, 0.3166, 0.5], ["Zn", "4i", 0, 0.1342, 0], ["Sn", "2c", 0.5, 0, 0.5], ["Sn", "4i", 0, 0.2236, 0], ["Sn", "4i", 0, 0.4144, 0], ["Sn", "4j", 0, 0.0853, 0.5]]}}, "values": {"formation_energy_eV_per_atom": -0.393, "energy_above_hull_meV_per_atom": 76, "cohesive_energy_eV_per_atom": 2.99, "band_gap_eV": 0.0, "states_at_fermi_level_per_eV_per_atom": 0.33, "unenhanced_sommerfeld_coefficient_mJ_per_K2_per_mol_of_atoms": 0.77, "density_g_per_cm3": 6.06, "volume_Å3_per_atom": 27.96, "magnetic_order": "none", "formation_energy_with_spin_orbit_eV_per_atom": -0.394, "band_gap_with_spin_orbit_eV": 0.0, "states_at_fermi_level_with_spin_orbit_per_eV_per_atom": 0.32, "dimensions_of_bonding": 3, "is_polar": false, "nearest_neighbours_Å": {"Zn–Sn": 2.61, "Sr–Sn": 3.4}, "neighbours": {"Sr1": "12 Sn (4 at 3.40, 4 at 3.42 and 4 at 3.49 Å)", "Sr2": "10 Sn at 3.59 to 3.74 Å and 4 Zn at 3.69 Å", "Zn": "5 Sn (1 at 2.61, 2 at 2.74 and 2 at 2.81 Å) and 4 Sr at 3.69 Å", "Sn1": "4 Sr at 3.40 Å and 8 Sn (4 at 3.43 and 4 at 3.49 Å) [cuboctahedron]", "Sn2": "1 Zn at 2.61 Å, 2 Sn at 2.84 Å and 6 Sr (4 at 3.59 and 2 at 3.69 Å)", "Sn3 and Sn4": "2 Zn at 2.74 to 2.81 Å (119 to 121° apart), 6 Sn at 3.40 to 3.49 Å and 4 Sr at 3.42 to 3.74 Å [distorted cuboctahedron]"}, "lowest_mixture_of_other_formulas": [{"formula": "SrSn2", "space_group": "P6_3mc", "share_of_atoms": 0.5, "formation_energy_eV_per_atom": -0.604, "structure_is_by_analogy": true}, {"formula": "SrZn2Sn2", "space_group": "P2_1/m", "share_of_atoms": 0.417, "formation_energy_eV_per_atom": -0.401, "structure_is_from": "the Materials Project"}, {"formula": "Sn", "share_of_atoms": 0.083}], "energy_above_that_mixture_meV_per_atom": 76}, "notes_on_the_results": {"notes": ["No moments survive from a start with parallel spins."]}, "run_times": {"relaxation_and_ground_state": ["The learned potential PET-MAD, first guess at the structure, which DFT may not use (12 atoms): 9 s on 4 vCPUs (AMD EPYC).", "r²SCAN single point, 2 runs (12 atoms): 13 s (120 k-points, light settings) and 17 s (30 k-points, spin-polarised) on 4 vCPUs (Intel Xeon).", "r²SCAN single point, 2 runs (12 atoms): 12 s (432 k-points) and 13 s (120 k-points, spin-polarised, light settings) on 16 vCPUs.", "r²SCAN relaxation, 2 runs (12 atoms): 32 s (120 k-points, 5 steps) and 39 s (432 k-points, 6 steps) on 16 vCPUs (Intel Xeon).", "r²SCAN single point with band energies (12 atoms, 160 k-points, bands at 150 k-points): 18 s on 16 vCPUs (Intel Xeon).", "r²SCAN single point with density of states (12 atoms, 72 k-points, 576-point k-mesh for the density of states): 21 s on 16 vCPUs (Intel Xeon).", "r²SCAN+SOC single point with density of states (12 atoms, 72 k-points, 576-point k-mesh for the density of states): 44 s on 16 vCPUs (Intel Xeon).", "Together these used 50 vCPU-minutes."]}}